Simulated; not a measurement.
{"step": "HBr* → Br* + H*", "face": "C54-TiSi₂(131)", "about": "Part of a network of reactions for the thermal atomic layer deposition of TiSi2 on itself. The slab was cut from the crystal at rev-vdW-DF2's lattice (a = 4.805, b = 8.267, c = 8.541 Å), and is 7.5 Å thick, with its lowest 50% of atoms held and Si and Ti outermost. In rev-vdW-DF2 its surface energy is 10% above that of the lowest face that was tried, (111), at chemical potentials midway between those of the film's equilibria with its two neighbouring solids. In rev-vdW-DF2's tests of this slab with Cl, CO and an adatom, a finer k-mesh than the energies' moved an energy of adsorption by up to 0.01 eV (0.8%), a wider cell (where the site was the same) by 0.008 eV (0.5%), and more held layers by 0.01 eV (0.7%), where the percentages are of those energies' mean size. By rev-vdW-DF2's static energies this ending would take up more Si even at the film's Si-poor limit, so a lone fragment here binds to a face that would probably be partly covered. The film is taken to be this form of the crystal, though it may grow in another, or be amorphous.", "method": "Plane-wave PAW DFT in our DFT code. rev-vdW-DF2 made the structures and vibrations, from starts that learned potentials proposed, and r²SCAN+rVV10, optB88-vdW and RPBE are single points on those structures. optB88-vdW is close kin to rev-vdW-DF2, so their agreement shows little, and RPBE has no dispersion, so it binds large fragments too weakly. A star marks what is adsorbed. Each fragment is alone in its cell on a clean face, where a film that grows is crowded and rough. Energies are electronic, with no zero-point energy unless they say so. The slab is Ti24Si48, with its lowest 36 atoms held, in a cell of 1.11 nm² by 22.5 Å, with a dipole correction. Its k-mesh is 2×2 shifted for structures and 3×3 shifted for energies, which are extrapolated from a Gaussian smearing of 0.2 eV. Each energy had a search for lower electronic states. rev-vdW-DF2's also tested for a magnet, and the other methods have spin only where it found one. Wavenumbers are with the slab held still, so by the reduced mass the stretch of a bond to one of its atoms is too low, by up to about half where that atom is much the lighter. Reactants and products are each at their lowest found, and apart, from runs that aren't among those timed here. Free molecules and solids were relaxed in rev-vdW-DF2 too, in cells and meshes of their own, and each method has one cutoff for them and the slab. Atoms count as bonded within 1.22 times the sum of their covalent radii plus 0.1 Å, and hollows of different stacking aren't told apart.", "search": "The learned potential PET-MAD began 18 scans and 40 guesses with the bonds half made, and refined the lowest, which it also tried at 24 other places. Another learned potential climbed from 32 copies of the lowest tops. A second search began from a low pose of HBr* that DFT had relaxed, and DFT also tried pulling that apart. DFT tried 2 of the lowest paths, and a lower one may exist. Moves between sites and conformers are taken to be faster than the step. One calculator jumped between all these structures, which is the likely cause of any warning on its trajectory's energy.", "known_errors": ["Against 15 barriers of small molecules on Ru, Rh, Ir and NiAl, derived from measurements (three are those of functionals that match molecular beams, one of them RPBE), the mean absolute error was 0.41 eV (46% of the mean size) in rev-vdW-DF2, 0.50 (55%) in r²SCAN+rVV10, 0.35 (39%) in optB88-vdW and 0.16 (18%) in RPBE. On average rev-vdW-DF2 put the 7 from the gas 0.56 eV (77%) too low, the 5 splittings on the surface 0.29 eV (31%) too low and the 3 recombinations 0.28 eV (22%) too high. In rev-vdW-DF2, 29 differences between them of over 0.2 eV (0.87 on average) were 58% off, and 86% had the right sign. So rev-vdW-DF2 missed our pass mark (0.2 eV and 25%, with differences under 50% off and 85% right in sign). RPBE met it. Trends between faces are barely tested. No measured case had a halogen, a precursor or a large ligand, or was on Mo or a silicide.", "A random 162 steps were searched again on PET-MAD alone, about three times as hard and from another seed. In rev-vdW-DF2 its top was over 0.1 eV lower (about 14% of a typical barrier) in 24, and that much higher in 11. Only 10 of the lower ones were converged saddles that lead to the products, and those were at most 0.5 eV lower.", "As a test of the program alone, VASP made r²SCAN+rVV10 single points on the same structures for 1099 steps of smaller fragments without spin. Its barriers differed from our DFT code's by a mean 0.004 eV (0.6% of their mean size), and by at most 0.03."], "outcome": "On the lowest proposed path DFT found no saddle, and its start relaxed straight to the products. The top is no stationary point: DFT relaxed it with its reacting coordinates held where PET-MAD's path was highest, and with springs on any other bond within the adsorbate that was about to part.", "reaction_energy_eV": {"rev-vdW-DF2": -1.65, "r²SCAN+rVV10": -1.69, "optB88-vdW": -1.7, "RPBE": -1.57, "range": "0.13 eV, 8% of their mean size (0.05 eV without RPBE)", "signs": "agree"}, "in_rev-vdW-DF2": {"apart": {"HBr*": "Br to 1 Ti", "Br*": "Br to 1 Ti", "H*": "H to 2 Ti"}, "along_the_path": {"top": {"eV_against_the_top_on_the_structures_mesh": 0.0, "parting_Br1–H2_Å": 1.46, "bonded": "Br to 1 Ti"}, "after": {"eV_against_the_top_on_the_structures_mesh": -1.58, "parting_Br1–H2_Å": 3.44, "bonded": "Br to 1 Ti; H to 1 Si and 1 Ti"}}, "at_the_top": {"bonds_to_the_slab_Å": {"Br1–Ti(s)": [2.69]}, "own_bonds_Å": {"Br1–H2": 1.46}, "bader_charge_e": -0.14, "bader_charges_e": {"Br1": -0.25, "H2": 0.11}, "work_function_eV": {"clean": 4.38, "with_it": 4.28}, "d_band_centre_of_the_bonded_atoms_when_clean_eV": 0.95, "largest_move_of_a_slab_atom_Å": 0.07, "wavenumbers_cm-1": "376i 256i 41 76 104 1961", "structure_Å": "Br1 0.00 0.00 2.65; H2 0.88 -0.79 1.80; Ti(s) -0.34 0.25 -0.01"}}, "notes": ["Another path has a saddle in rev-vdW-DF2, at +0.55 eV from this top.", "No barrier was sought between the gas and its adsorbed state.", "In rev-vdW-DF2, r²SCAN+rVV10, optB88-vdW, RPBE the top lies below the reactants or the products, so the barrier is only the rise to the higher of those."], "run_times": ["a search for a fragment's poses with the learned potential PET-MAD (74 atoms): 140 s on 16 vCPUs (AMD EPYC).", "a search for a step's saddles with the learned potential PET-MAD, 2 runs (74 atoms): 852 to 978 s each on 16 vCPUs (Intel Xeon).", "rev-vdW-DF2 search for a saddle and its ends in our DFT code, with the learned potential PET-MAD choosing the steps, 4 runs (74 atoms): 119 to 2,671 s each on 16 vCPUs (AMD EPYC, Intel Xeon).", "rev-vdW-DF2 relaxation of a slab in our DFT code (72 atoms): 31 s on 16 vCPUs (AMD EPYC).", "rev-vdW-DF2 single point on a slab in our DFT code, with a search for lower electronic states, 3 runs (72 to 74 atoms): 17 to 180 s each on 16 vCPUs (AMD EPYC, Intel Xeon).", "r²SCAN+rVV10 single point on a slab in our DFT code, with a search for lower electronic states, 2 runs (72 to 74 atoms): 97 to 114 s each on 16 vCPUs (AMD EPYC, Intel Xeon).", "optB88-vdW single point on a slab in our DFT code, with a search for lower electronic states, 2 runs (72 to 74 atoms): 31 to 41 s each on 16 vCPUs (AMD EPYC).", "RPBE single point on a slab in our DFT code, with a search for lower electronic states, 2 runs (72 to 74 atoms): 36 to 38 s each on 16 vCPUs (Intel Xeon).", "searches for saddles and their ends with a learned potential, and not DFT (74 atoms): 15 s on one shared H100.", "rev-vdW-DF2 force constants of an adsorbate by finite differences in our DFT code (74 atoms): 91 s on 16 vCPUs (AMD EPYC)."]}